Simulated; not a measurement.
{"formula": "CdBeS2", "space_group": "I-42d", "property": "point defect", "of": {"defect": "interstitial Be"}, "method": {"name": "DD-RSH-CAM supercell at one k-point, with the atoms held where r²SCAN left them after a search in PBEsol, and corrected for its size", "program": "VASP 6.6.1, with our DFT code for the band gap and the permittivities, and pydefect 0.10.1 for the correction"}, "notes": ["Charges from +2 to 0 were calculated, in a supercell of 48 atoms whose images lie 10.0 Å apart. There, at one mean-value k-point, away from Γ, VASP relaxed seven defect structures with PBEsol, and then, with r²SCAN, the best at each charge that the defect held. A relaxation stops, often at its first step in the second functional, once it is predicted to gain under 4 meV more in the first or 8 meV in the second, and that gain is counted. One that runs out of steps may have up to 50 meV left. The size correction (after Kumagai and Oba) uses a static permittivity of 8.9 to 9.0 by axis.", "Only its likeliest places were calculated, so a lower one may have been missed. Only the nearest neighbours are listed, so longer bonds may be left out.", "The remaining notes are on the crystal's structure and ground state.", "The gap in r²SCAN is typically 20 to 30% too narrow, by our tests."], "caution": "Some of these results are doubtful; see the notes after them.", "structure": {"cell": {"a": 5.47, "c": 10.183}, "sites": [["Cd", "4a", 0, 0, 0], ["Be", "4b", 0, 0, 0.5], ["S", "8d", 0.3137, 0.25, 0.125]], "relaxed_in": "r²SCAN", "starting_structure": "a calculated one from the Alexandria database"}, "values": {"host_band_gap_eV": 4.06, "stable_charges": [2, 0], "further_charges_may_be_stable": true, "transition_levels": [{"charges": "+2/0", "above_valence_band_eV": 3.09, "below_conduction_band_eV": 0.97}]}, "ground_state": {"method": "r²SCAN", "program": "our DFT code", "energy_above_hull_meV_per_atom": 36, "magnetic_order": "none"}, "notes_on_the_results": {"notes": ["VASP then ran DD-RSH-CAM on three of the defect's structures and on the perfect cell, with the atoms held. Those are the states that were stable in r²SCAN or might become so, and the hybrid hasn't tested any other charge. The valence-band top is the perfect cell's highest level, moved by r²SCAN's step from its k-point to the true top, and the gap of 4.1 eV is DD-RSH-CAM's by our DFT code. DD-RSH-CAM's share of exact exchange falls from 100% at short range to 19% at long range, which is the inverse of the crystal's electronic permittivity, and is half way between at 0.4 Å.", "As the Fermi level rises through the gap, the defect's charge goes from +2 to 0. (+2/0) lies 3.09 eV above the valence-band top and 0.97 eV below the conduction-band bottom. It takes more than one electron at once, but there the charge +1 lies 0.05 eV higher, so near that a negative U isn't shown. No negative state was found to be stable in the gap.", "Counting from the valence-band top, the study from r²SCAN's energies, in HSE06's gap of 3.5 eV, has (+2/0) at 2.70 eV. That puts (+2/0) 0.83 eV below HSE06's conduction-band bottom.", "At a charge of +2, it has 3 S at 2.03 Å. At a charge of 0, it has 1 Be at 2.10 Å, 3 S at 2.16 to 2.20 Å and 2 Cd at 2.45 Å.", "No run was made at a negative charge, since the search stops where PBEsol shows no level of the defect's own for more electrons, so such a state isn't ruled out."], "on_the_method": {"known_error": "This sort of defect wasn't checked systematically, but donors' levels deeper than 0.1 eV were 0.4 eV from measured ones on average, and anion vacancies' 0.2 eV."}}, "run_times": {"this_property": ["Our DFT code, r²SCAN DFPT permittivity and Born charges with their ground state (8 atoms, 5×5×5 k-mesh, further k-points of its own for the field's response): 11 s on 16 vCPUs (AMD EPYC).", "Our DFT code, RPA@r²SCAN dielectric matrix at one q-point with its ground state (8 atoms, 4 k-points, 636 empty bands, 150 eV screening cutoff): 13 s on 16 vCPUs (Intel Xeon).", "Our DFT code, DD-RSH-CAM single point (8 atoms, 75 k-points): 33 s on 16 vCPUs (Intel Xeon).", "Our DFT code, r²SCAN single point (8 atoms, 75 k-points): 7 s on 4 vCPUs (Intel Xeon).", "Our DFT code, HSE06 single point (8 atoms, 75 k-points): 28 s on 16 vCPUs (Intel Xeon).", "Our DFT code, r²SCAN single point with band energies (8 atoms, 147 k-points, bands at 4 k-points): 8 s on 4 vCPUs (Intel Xeon).", "Our DFT code, r²SCAN DFPT Γ-point phonons, permittivity and Born charges with their ground state (8 atoms, 5×5×5 k-mesh, further k-points of its own for the field's response): 19 s on 16 vCPUs (AMD EPYC).", "pydefect, finite-size charge corrections, 9 runs: 2 to 3 s each on 4 vCPUs (Intel Xeon), summing to 21 s.", "Its runs, timed or not, include those on the perfect crystal, and the semilocal search for the defect's structures."]}}